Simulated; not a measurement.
{"formula": "Mg6MnVO8", "space_group": "P4/mmm", "property": "relaxed structure and formation energy", "method": {"name": "r²SCAN+U (U = 1.7 eV on Mn and 1 eV on V)", "program": "dft", "known_error": "On oxides and halides with a U in our tests, it missed measured formation enthalpies by 0.03 eV per atom and volumes by 1% on average. Its competing phases and elements may have used any of our builds. Put on one zero, their energies agreed within 0.13 meV per atom in nine of ten, but about one magnetic run in fifty ended in another state."}, "notes": ["A learned potential took the relaxation's first steps, and DFT finished it. No distortion of lower symmetry was looked for, except any that an order of spins or orbitals brings, so the crystal may be unstable against one.", "The hull is built from a list of measured and predicted phases of these elements, in the same method. Most of those were relaxed by a learned potential and then loosely by DFT, which in a few left the potential's cell as it was.", "The energies of the metals with a U, and of O₂, F₂ and Cl₂, each have a shift that is fitted to measured formation enthalpies.", "A label such as Mg1 counts that element's sites, in the structure's order.", "The formation energy is relative to hcp Mg, Mn's fitted energy, V's fitted energy and O₂'s fitted energy.", "The relaxed crystal is itself among the listed phases, one from the Materials Project.", "In our tests on oxides, the gap in r²SCAN with a U missed measured ones by 0.5 eV on average, and was about as often too wide as too narrow.", "r²SCAN+U can choose the wrong magnetic order, or give one to a crystal that really has none."], "caution": "Some of these results are doubtful; see the notes after them.", "structure": {"cell": {"a": 4.258, "c": 8.52}, "sites": [["Mg", "1a", 0, 0, 0], ["Mg", "1c", 0.5, 0.5, 0], ["Mg", "4i", 0, 0.5, 0.2468], ["Mn", "1b", 0, 0, 0.5], ["V", "1d", 0.5, 0.5, 0.5], ["O", "2e", 0, 0.5, 0.5], ["O", "2f", 0, 0.5, 0], ["O", "2g", 0, 0, 0.242], ["O", "2h", 0.5, 0.5, 0.2456]], "relaxed_in": "r²SCAN+U (U = 1.7 eV on Mn and 1 eV on V)", "before_relaxation": {"source": "a calculated one from the Materials Project", "space_group": "P4/mmm", "cell": {"a": 4.328, "c": 8.617}, "sites": [["Mg", "1a", 0, 0, 0], ["Mg", "1c", 0.5, 0.5, 0], ["Mg", "4i", 0, 0.5, 0.2466], ["Mn", "1b", 0, 0, 0.5], ["V", "1d", 0.5, 0.5, 0.5], ["O", "2e", 0, 0.5, 0.5], ["O", "2f", 0, 0.5, 0], ["O", "2g", 0, 0, 0.2425], ["O", "2h", 0.5, 0.5, 0.245]]}}, "values": {"formation_energy_eV_per_atom": -2.778, "energy_above_hull_meV_per_atom": 36, "band_gap_eV": 2.15, "density_g_per_cm3": 4.08, "volume_Å3_per_atom": 9.66, "magnetic_order": "antiferromagnetic", "kind_of_order_is_decided_in_this_method": false, "net_moment_μB_per_formula_unit": 0.0, "dimensions_of_bonding": 3, "is_polar": false, "nearest_neighbours_Å": {"Mg–O": 2.06, "Mn–O": 2.13, "V–O": 2.13}, "neighbours": {"Mg1, Mg2 and Mg3": "6 O at 2.06 to 2.16 Å [MgO₆ octahedron]", "Mn": "6 O (4 at 2.13 and 2 at 2.20 Å) [MnO₆ octahedron]", "V": "6 O (4 at 2.13 and 2 at 2.17 Å) [VO₆ octahedron]", "O1": "2 Mn at 2.13 Å, 2 V at 2.13 Å and 2 Mg at 2.16 Å", "O2": "6 Mg (2 at 2.10 and 4 at 2.13 Å)", "O3": "5 Mg (1 at 2.06 and 4 at 2.13 Å) and 1 Mn at 2.20 Å", "O4": "5 Mg (1 at 2.09 and 4 at 2.13 Å) and 1 V at 2.17 Å"}, "shortest_distances_of_other_pairs_Å": {"Mg–Mg": 2.99, "Mn–V": 3.01, "Mg–Mn": 3.03, "Mg–V": 3.03}, "lowest_mixture_of_other_formulas": [{"formula": "MgO", "space_group": "Fm-3m", "share_of_atoms": 0.75, "formation_energy_eV_per_atom": -3.047, "structure_is_from": "the Materials Project"}, {"formula": "MnV2O4", "space_group": "I4_1/a", "share_of_atoms": 0.219, "formation_energy_eV_per_atom": -2.418, "structure_is_from": "the Materials Project"}, {"formula": "Mn", "share_of_atoms": 0.031}], "energy_above_that_mixture_meV_per_atom": 36}, "notes_on_the_results": {"notes": ["Through its 6 O, Mg1 shares edges with 12 Mg, and corners with 4 Mg (Mg–O–Mg 180°) and 2 Mn. Through its 6 O, Mg2 shares edges with 12 Mg, and corners with 4 Mg (Mg–O–Mg 180°) and 2 V. Through its 6 O, Mg3 shares edges with 8 Mg, 2 Mn and 2 V, and corners with 6 Mg (Mg–O–Mg 178 to 180°). Through its 6 O, Mn shares edges with 8 Mg and 4 V, and corners with 2 Mg and 4 Mn (Mn–O–Mn 180°). Through its 6 O, V shares edges with 8 Mg and 4 Mn, and corners with 2 Mg and 4 V (V–O–V 180°).", "Another structure of this formula, one from the Materials Project in space group P4/mmm too, lies 5 meV per atom above the crystal, which counts as a tie, and has nearly the same volume.", "The lowest calculated mixture of competing phases rests on the fitted energy of Mn, with which that metal's compounds are usually off by 0.1 eV for each of its atoms, and seldom by over 0.3. Alloys and other metal-rich compounds of Mn are left out in r²SCAN+U, and one of them might lower the mixture.", "The magnetic order is undecided, since the lowest states are too close to rank with confidence.", "In rougher runs, whose k-points may differ, another magnetic order lies only 1.1 meV per Mn or V atom above the one that is given, and has a gap in r²SCAN+U that is about 0.4 eV narrower.", "In its magnetic order, a distortion strains the crystal by up to 0.4%, which is averaged out in the structure that is given.", "Occupations of the d shells' natural orbitals, out of 1 for each spin, with U = 1.7 eV on Mn and 1 eV on V: Mn, majority 1.00 × 2, 0.99 × 3 and minority 0.12, 0.10, 0.06, 0.04 × 2; V, majority 0.99 × 2, 0.97, 0.16 × 2 and minority 0.13 × 2, 0.06 × 2, 0.05.", "Whether the band gap is direct is left open, since the calculated cell, of 32 atoms, is nearly 16 copies of a smaller one, whose bands it folds together."]}, "run_times": {"relaxation_and_ground_state": ["The learned potential PET-OMat, first guess at the structure, which DFT may not use (16 atoms): 9 s on 4 vCPUs (Intel Xeon).", "r²SCAN+U single point, 12 runs (spin-polarised): from 9 s (16 atoms, 75 k-points, light settings) to 23 s (32 atoms, 32 k-points, light settings) on 4 vCPUs (AMD EPYC), summing to 3.0 min.", "r²SCAN+U single point, 5 runs (spin-polarised): from 13 s (64 atoms, 16 k-points, light settings) to 52 s (64 atoms, 90 k-points) on 16 vCPUs (AMD EPYC), summing to 2.1 min.", "r²SCAN+U relaxation, 2 runs (16 atoms, 64 k-points, spin-polarised): 19 s (5 steps) and 21 s (6 steps) on 4 vCPUs (AMD EPYC).", "r²SCAN+U relaxation, 3 runs (spin-polarised, 5 steps): from 13 s (32 atoms, 36 k-points) to 47 s (64 atoms, 16 k-points) on 16 vCPUs (AMD EPYC), summing to 88 s.", "r²SCAN+U single point with band energies, 2 runs (32 atoms, 180 k-points, spin-polarised): 23 s (bands at 18 k-points) and 43 s (bands at 73 k-points) on 16 vCPUs (AMD EPYC).", "Together these used 91 vCPU-minutes."]}}